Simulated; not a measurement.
{"formula": "InHfS2", "space_group": "R3m", "property": "relaxed structure and formation energy", "method": {"name": "r²SCAN", "program": "dft", "known_error": "On compounds other than oxides and halides in our tests, it missed measured formation enthalpies by 0.06 eV per atom and volumes by 1.6% on average. Its competing phases and elements may have used any of our builds. Put on one zero, their energies agreed within 0.13 meV per atom in nine of ten, but about one magnetic run in fifty ended in another state."}, "notes": ["A learned potential took the relaxation's first steps, and DFT finished it. No distortion of lower symmetry was looked for, except any that an order of spins or orbitals brings, so the crystal may be unstable against one.", "The values with spin–orbit coupling rest on a further run, with no atom moved. All the others leave it out.", "The hull is built from a list of measured and predicted phases of these elements, in the same method. Most of those were relaxed by a learned potential and then loosely by DFT, which in a few left the potential's cell as it was.", "In our tests the cohesive energies of 22 transition metals missed by 0.4 eV per atom on average, and a compound carries its elements' errors in proportion.", "The states at the Fermi level are averaged over about 0.1 eV.", "A label such as S1 counts that element's sites, in the structure's order.", "Our list of phases has no other structure of this formula, so none was compared."], "structure": {"cell": {"a": 3.557, "c": 25.935}, "sites": [["In", "3a", 0, 0, 0], ["Hf", "3a", 0, 0, 0.1639], ["S", "3a", 0, 0, 0.5551], ["S", "3a", 0, 0, 0.7725]], "relaxed_in": "r²SCAN", "before_relaxation": {"source": "a calculated one from the Alexandria database", "space_group": "R3m", "cell": {"a": 3.564, "c": 25.727}, "sites": [["In", "3a", 0, 0, 0], ["Hf", "3a", 0, 0, 0.1637], ["S", "3a", 0, 0, 0.5559], ["S", "3a", 0, 0, 0.7714]]}}, "values": {"formation_energy_eV_per_atom": -1.283, "energy_above_hull_meV_per_atom": 70, "cohesive_energy_eV_per_atom": 4.95, "band_gap_eV": 0.0, "states_at_fermi_level_per_eV_per_atom": 0.42, "unenhanced_sommerfeld_coefficient_mJ_per_K2_per_mol_of_atoms": 0.98, "density_g_per_cm3": 6.27, "volume_Å3_per_atom": 23.68, "magnetic_order": "none", "formation_energy_with_spin_orbit_eV_per_atom": -1.28, "band_gap_with_spin_orbit_eV": 0.0, "states_at_fermi_level_with_spin_orbit_per_eV_per_atom": 0.42, "dimensions_of_bonding": 3, "is_polar": true, "nearest_neighbours_Å": {"Hf–S": 2.54, "In–S": 3.43}, "neighbours": {"In": "6 S (3 at 3.43 and 3 at 3.55 Å) and 6 In at 3.56 Å", "Hf": "6 S (3 at 2.54 and 3 at 2.55 Å) and 6 Hf at 3.56 Å [HfS₆ octahedron]", "S1": "3 Hf at 2.54 Å and 3 In at 3.55 Å", "S2": "3 Hf at 2.55 Å and 3 In at 3.43 Å"}, "lowest_mixture_of_other_formulas": [{"formula": "HfS2", "space_group": "P-3m1", "share_of_atoms": 0.75, "formation_energy_eV_per_atom": -1.804, "structure_is_from": "the Materials Project"}, {"formula": "In", "share_of_atoms": 0.25}], "energy_above_that_mixture_meV_per_atom": 70}, "notes_on_the_results": {"notes": ["Through its 6 S, In shares a face with 1 Hf, edges with 6 In and 3 Hf, and corners with 9 Hf. Through its 6 S, Hf shares a face with 1 In, edges with 3 In and 6 Hf, and corners with 9 In.", "The formation energy is relative to tetragonal In, hcp Hf and orthorhombic S₈.", "No lower state came from starting with parallel or opposed spins. The first, coarse run had moments, which died in the relaxation."]}, "run_times": {"relaxation_and_ground_state": ["The learned potential PET-MAD, first guess at the structure, which DFT may not use (4 atoms): 9 s on 4 vCPUs (Intel Xeon).", "r²SCAN single point, 7 runs: from 7 s (4 atoms, 432 k-points, light settings) to 20 s (8 atoms, 200 k-points, spin-polarised, light settings) on 4 vCPUs (Intel Xeon), summing to 78 s.", "r²SCAN single point, 2 runs (8 atoms, spin-polarised, light settings): 11 s (200 k-points) and 19 s (216 k-points) on 16 vCPUs (Intel Xeon).", "r²SCAN relaxation, 3 runs (4 atoms, 5 steps): from 18 s (2,700 k-points) to 28 s (512 k-points, spin-polarised) on 16 vCPUs (Intel Xeon), summing to 65 s.", "r²SCAN single point with band energies (4 atoms, 578 k-points, bands at 267 k-points): 27 s on 4 vCPUs (Intel Xeon).", "r²SCAN single point with density of states (4 atoms, 2,000 k-points): 44 s on 4 vCPUs (Intel Xeon).", "r²SCAN+SOC single point with density of states (4 atoms, 2,000 k-points): 23 s on 16 vCPUs (Intel Xeon).", "Together these used 42 vCPU-minutes."]}}